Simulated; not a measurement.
{"property": "core-level binding energies and their shifts (XPS)", "surface": "bare Ru(0001)", "species": "H2S (hydrogen sulfide), after a reaction on the surface. It is split into S (bonded to the surface's Ru) and 2 × H (bonded to the surface's Ru). Within the adsorbate 2 S–H bonds opened.", "structure_from": "r²SCAN+rVV10 in our DFT code relaxed it, after a search with a learned potential. That search was for the whole adsorbate and met this product on the way, so other products may lie lower, and the barrier to it wasn't calculated. In that functional it lies at -4.11 eV from the clean slab and the free adsorbate.", "series": ["Core levels of the products of the adsorption of the hydrides of Si, P, S and Cl on bare Ru(0001), changing the element", "Core levels of the products of the adsorption of the hydrides of group 16 on bare Ru(0001), changing the element", "Core levels of the products of the adsorption of H2S and the thiols, RSH, on bare Ru(0001), changing the group R", "Core levels of the products of the adsorption of H2S on the close-packed faces of bare metals, changing the metal", "Core levels of the products of the adsorption of H2S on the metals, nitrides and oxides that meet in selective deposition, changing the surface", "Core levels of the products of the adsorption of H2S on Ru(0001), changing how the surface is ended"], "slab": "The slab was cut from the bulk crystal, with 4 atomic layers. The lowest 2 are held at the bulk's places. Here its cell has 64 Ru, S and 2 H in all, on 1.01 nm², which makes 0.99 of the added species per nm².", "definition": "A binding energy is the energy that takes one electron out of that atom's core shell, with the other electrons relaxed and the nuclei held, as in the main line of an X-ray photoelectron spectrum (XPS). It counts from the Fermi level. For a shift from a gas, the clean face's work function is added. A shift is this line less the other, so that a positive one is a higher binding energy. Its initial-state part is the change in the depth of the shell's Kohn–Sham level without a hole, and its final-state part is the rest, which is negative where the hole is better screened. Satellites, multiplets and vibrations are left out.", "method": "Plane-wave PAW DFT in VASP 6.6.1, in r²SCAN, RPBE and PBEsol, all on that one structure, with a cutoff of 450 eV, real-space projectors, Gaussian smearing of 0.15 eV, a shifted 3×3 mesh, and the Coulomb kernel cut off across the vacuum. The PAW files are Ru, S_GW and H. Each energy is the difference of two self-consistent total energies, with and without the hole (ΔSCF). The hole is spherical and has no spin, and the rest of the core is frozen. The runs have no spin. The electron goes to the Fermi level. Our own classical correction, for a charge and its mirror image with the calculated dipole, takes out the repulsion of the hole's periodic images. Charges are Bader's, from critic2, and count the hole's own. They're only a rough guide to a shift, since a hole makes its atom's basin swell, and the border between two atoms of one element moves easily. So a species' gain of Bader electrons overstates what the hole draws from the slab, most of all where its atom is bonded to the surface. A bond here is a distance within about 0.4 Å of the sum of two covalent radii.", "scale": "The calculation gives only differences, so each functional is made to match one measured line of each element, which no shift depends on: S 2p3/2 at 170.2 eV in H2S gas (as given by Jolly, 1980); Ru 3d5/2 at 280 eV from the Fermi level in ruthenium (as given by the X-Ray Data Booklet).", "known_errors": "Our lab check was on faces of metals, clean and with atoms or small molecules. r²SCAN missed 19 measured shifts of the substrate's own top atoms by 0.07 eV on average, or 20% of their mean size (RPBE by 0.06 eV and PBEsol by 0.06 eV), and by 0.1 at most, and had the right sign in 15 of the 15 of 0.2 eV or more. It missed 34 binding energies by 0.20 eV on average, or 0.05% (RPBE by 0.26 eV and PBEsol by 0.27 eV), and by 0.7 at most. In a change of those from one species or surface to another it missed by 0.29 eV, or 23% of the changes' mean size. That met our own marks. On the molecules by which we chose the PAW files, r²SCAN's shifts differed on average from those of all-electron PySCF, whose whole core relaxes, by 0.29 eV for S (6%; 6 molecules; 0.05 eV in the final-state part alone) and 0.34 eV for Ru (5%; 3 molecules; 0.07 eV in the final-state part alone). In tests on Al, Cu or Ru, a line moved by 0.02 eV on average and 0.07 at most with the holes twice as far apart, at the same coverage (6 holes, in PBEsol); by 0.01 eV on average and 0.02 at most with a finer k-mesh (6 holes, in PBEsol); by 0.04 eV on average and 0.14 at most with a cutoff of 600 eV and exact projectors (6 holes, in r²SCAN). At the top of a tall species the holes' distance moved one by 0.11 eV. No thicker slab of a metal was tested. No shift of a surface species from a free molecule was checked against measurements, and such a one also has the error of the face's vacuum level. The lines are for this coverage, and include the field of the species in the other cells. In three PBEsol tests outside metals, a quarter of the coverage moved a line by 0.14 to 0.37 eV, or 14 to 27% of the species' change to the vacuum level. A line also depends on its structure: bonds 0.02 Å shorter moved one molecule's Hf 4f by 0.22 eV.", "substrate": {"about": "Its own lines are of a hole in a supercell of 96 atoms of the bulk crystal, at the slab's calculated lattice. The scales' crystals have lattices of their own, so even a pure metal's line can differ a little from the one that sets its scale.", "binding_energy_eV": {"Ru 3d5/2": {"r²SCAN": 279.99, "RPBE": 280.0, "PBEsol": 279.99}}, "clean_face's_work_function_eV": {"r²SCAN": 5.05, "RPBE": 4.87, "PBEsol": 5.17}, "work_function_with_the_species_in_r²SCAN_eV": 5.09}, "lines": [{"line": "S 2p3/2", "atom": "S1", "which_is": "S, bonded to 3 Ru of the surface", "atoms_like_it_with_itself": 1, "bond_lengths_ang": {"surface Ru": [2.29, 2.31, 2.31]}, "height_over_the_clean_face's_outermost_heavy_atom_ang": 1.7, "binding_energy_eV": {"r²SCAN": 161.43, "RPBE": 161.54, "PBEsol": 161.64}, "shifts": [{"from": "free H2S's S bonded to 2 H", "eV": {"r²SCAN": -3.72, "RPBE": -3.8, "PBEsol": -3.39}, "initial-state_part_in_r²SCAN_eV": 0.94, "final-state_part_in_r²SCAN_eV": -4.66}], "in_r²SCAN": {"bader_charge_without_and_with_the_hole_e": [-0.42, -0.42], "species'_gain_of_bader_electrons_with_the_hole": 0.99, "correction_for_the_hole's_images_already_included_eV": 0.0}}, {"line": "Ru 3d5/2", "atom": "Ru2", "which_is": "surface Ru bonded to H and 9 Ru, and to S of the species", "atoms_like_it_with_itself": 2, "bond_lengths_ang": {"H": [1.84], "Ru": "2.62 to 2.79", "species S": [2.31]}, "height_over_the_clean_face's_outermost_heavy_atom_ang": 0.1, "binding_energy_eV": {"r²SCAN": 279.79, "RPBE": 279.8, "PBEsol": 279.79}, "shifts": [{"from": "the substrate's own line", "eV": {"r²SCAN": -0.2, "RPBE": -0.19, "PBEsol": -0.2}, "initial-state_part_in_r²SCAN_eV": -0.17, "final-state_part_in_r²SCAN_eV": -0.03}], "in_r²SCAN": {"bader_charge_without_and_with_the_hole_e": [0.14, -0.18], "correction_for_the_hole's_images_already_included_eV": 0.0}}, {"line": "Ru 3d5/2", "atom": "Ru3", "which_is": "surface Ru bonded to H and 9 Ru", "atoms_like_it_with_itself": 4, "bond_lengths_ang": {"H": [1.91], "Ru": "2.58 to 2.72"}, "height_over_the_clean_face's_outermost_heavy_atom_ang": 0.0, "binding_energy_eV": {"r²SCAN": 279.7, "RPBE": 279.7, "PBEsol": 279.71}, "shifts": [{"from": "the substrate's own line", "eV": {"r²SCAN": -0.3, "RPBE": -0.29, "PBEsol": -0.29}, "initial-state_part_in_r²SCAN_eV": -0.23, "final-state_part_in_r²SCAN_eV": -0.07}], "in_r²SCAN": {"bader_charge_without_and_with_the_hole_e": [0.02, -0.26], "correction_for_the_hole's_images_already_included_eV": 0.0}}, {"line": "Ru 3d5/2", "atom": "Ru4", "which_is": "surface Ru bonded to 9 Ru, and to S of the species", "atoms_like_it_with_itself": 1, "bond_lengths_ang": {"Ru": "2.59 to 2.79", "species S": [2.29]}, "height_over_the_clean_face's_outermost_heavy_atom_ang": 0.0, "binding_energy_eV": {"r²SCAN": 279.76, "RPBE": 279.76, "PBEsol": 279.76}, "shifts": [{"from": "the substrate's own line", "eV": {"r²SCAN": -0.23, "RPBE": -0.23, "PBEsol": -0.23}, "initial-state_part_in_r²SCAN_eV": -0.19, "final-state_part_in_r²SCAN_eV": -0.04}], "in_r²SCAN": {"bader_charge_without_and_with_the_hole_e": [0.06, -0.24], "correction_for_the_hole's_images_already_included_eV": 0.0}}], "agreement_of_the_functionals": {"shifts_whose_sign_they_agree_on": 4, "shifts_whose_sign_they_disagree_on": 0, "their_mean_span": "0.11 eV, or 10% of the shifts' mean size"}, "clean_face's_top_atoms'_binding_energies_in_r²SCAN_eV": ["Ru bonded to 9 Ru, 0.0 Å deep: 279.65", "Ru bonded to 12 Ru, 2.0 Å deep: 280.16"], "structure": {"about": "In Å, with z along the outward normal. The atoms with lines are numbered, and the rest of the species and the slab's nearest atoms follow.", "cell_ang": [[10.788, 0.0, 0.0], [-5.394, 9.343, 0.0], [0.0, 0.0, 19.0]], "atoms": ["S1 0.00 0.00 0.00", "Ru2 -1.44 -0.77 -1.64", "Ru3 -4.12 -0.74 -1.71", "Ru4 1.35 -0.78 -1.67", "H -2.76 -1.53 -0.61", "Ru -0.05 1.63 -1.64", "Ru -5.45 0.03 -3.78", "Ru 1.30 -2.30 -3.77", "Ru 2.64 0.03 -3.77", "Ru -4.10 -2.30 -3.77", "Ru -2.74 0.02 -3.77", "Ru -1.41 -2.30 -3.76", "Ru 2.64 -3.07 -1.73", "Ru 3.98 -0.75 -1.73", "Ru -0.05 0.03 -3.80", "Ru -5.44 1.58 -1.73", "Ru -2.76 -3.10 -1.71", "Ru -5.46 -3.08 -1.73", "Ru -2.80 1.61 -1.73", "Ru 2.69 1.61 -1.73", "Ru -0.05 -3.13 -1.73", "H -0.05 3.16 -0.61"]}, "run_times": ["the ground state of a slab in VASP, in PBEsol and then RPBE and then r²SCAN (67 atoms): 1,207 s on 16 vCPUs (Intel Xeon).", "a core hole of a slab in VASP, in PBEsol and then RPBE and then r²SCAN, 4 runs (67 atoms): 969 to 1,376 s each on 16 vCPUs (AMD EPYC, Intel Xeon)."]}